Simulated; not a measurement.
{"formula": "Mg2Si", "space_group": "Fm-3m", "property": "the band gap in LAK, TASK, mTASK or HLE17, semilocal stand-ins for a hybrid", "method": {"name": "a meta-GGA made for gaps, starting from the crystal as relaxed in r²SCAN", "program": "VASP 6.6.1", "settings": {"functional": "mTASK"}, "run_in": "mTASK", "in_general": "Each meta-GGA is self-consistent on the ground state's structure and magnetic order, without spin–orbit coupling. In our tests against measured gaps, mean errors for s–p semiconductors and wide-gap insulators were: TASK +0.1 and −0.5 eV, mTASK +0.4 and +0.5, LAK −0.2 and −2.4, HLE17 −0.3 and −1.7, and r²SCAN −0.6 and −2.5. All were low for oxides with empty d shells, and TASK averaged −0.7 in oxides and fluorides. VASP gives the levels, and our own scripts find the band edges. Any check in GPAW calls Libxc through a wrapper of our own for LAK and HLE17, and makes some of its PAW files afresh."}, "values": {"band_gap_in_mTASK_in_eV": 0.88, "excess_of_the_least_direct_gap_over_the_band_gap_in_mTASK_in_eV": 2.13}, "structure": {"cell": {"a": 6.338}, "sites": [["Mg", "8c", 0.25, 0.25, 0.25], ["Si", "4a", 0, 0, 0]], "relaxed_in": "r²SCAN", "starting_structure": "a measured one from the Crystallography Open Database"}, "notes_on_the_results": {"notes": ["Band gap in mTASK, by VASP, on the structure that r²SCAN gave: 0.88 eV, indirect, from Γ to X. The least direct gap is 3.02 eV, at X.", "Band gap in r²SCAN itself, by our DFT code in the ground state: 0.44 eV, indirect, from Γ to X."]}, "run_times": {"this_calculation": ["VASP, mTASK ground state and band-edge search (3 atoms, 7×7×7 k-mesh): 39 s on 16 vCPUs (AMD EPYC)."]}}